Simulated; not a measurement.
{"material": "amorphous SiO₂/largely crystalline HfO₂ with an oxide layer of 75% Ga and 25% Tl", "family": "dipole layers between amorphous silica and largely crystalline hafnia", "design": {"dopant": "Tl", "codopant": "Ga", "share": 75}, "added_cations_1e14_per_cm2": {"Ga": 5.44, "Tl": 1.81}, "method": "Learned potentials made this structure. NEP89 quenched the two films, and PET-MAD relaxed them, and then, with every mass set to 25 u, melted the middle of the stack at 5000 K, held it at 3200 K for 4.5 ps, cooled it to 1400 K in 9 ps and then to 100 K, and relaxed it. r²SCAN at 500 eV (PAW, Γ point, dipole correction) then relaxed it for up to 12 steps, towards 0.12 eV/Å. Atoms tagged 0 stayed where the potentials put them, and those tagged 2 moved as one body. The undoped stacks' and crystalline oxides' values were calculated beforehand in the DFT code, with the same PAW files. A threshold shift is the vacuum step of a blank, which is the same stack with a layer of HfO₂, less this stack's.", "check_against_measurements": "This method missed its check: for six elements, differences between mean shifts were 0.32 V off, where 0.25 was allowed and predicting no change gives 0.44. That supports a large change's direction, and not its size. The other quantities are unchecked. No measured shift was compared for Ga. No measured shift was compared for Tl.", "limits": "There is no silicon channel, gate metal or fixed charge, and the layer was put at the interface by hand. The potentials have no explicit long-range electrostatics. PET-MAD's energies favour large dipoles more than r²SCAN's do, so it probably exaggerates differences between layers. The slab's free faces can set its gap. The melt's height is fixed by an assumed volume for each oxide, which the added thickness mostly repeats.", "note": "This is one small glass. Its step scatters from glass to glass by 0.6 to 1.2 V, depending on the layer, so only the mean of many is a prediction. A state's shares are as the DFT code divides it among the atoms, and another division would give other shares.", "zero_of_the_shifts": "The blank only adds HfO₂ to HfO₂, which should shift nothing, yet its vacuum step lies 0.26 ± 0.05 V from that of the stack with no layer, for an unknown cause. So the zero of these shifts is unsure by about that much, and those from the blank were mostly more negative than the measured ones.", "threshold_shift_of_all_cells_V": {"mean": -0.435, "standard_error": 0.077, "cells": 125, "mean_from_the_stack_with_no_layer": -0.174}, "r2SCAN": {"vacuum_step_hafnia_less_silica_eV": 0.749, "slab_gap_eV": 3.917, "highest_filled_state_shares": {"Si": 0.0, "O": 0.94, "Hf": 0.06, "Ga": 0.0, "Tl": 0.0}, "lowest_empty_state_shares": {"Si": 0.07, "O": 0.54, "Hf": 0.07, "Ga": 0.31, "Tl": 0.01}, "threshold_shift_V": -1.145, "largest_force_left_eV_per_angstrom": 0.115, "dopants": {"Ga": {"effective_coordination_number": 4.28, "oxygen_bond_angstrom": 1.888, "share_of_its_oxygens_on_Si": 0.48, "share_of_its_oxygens_on_Hf": 0.52}, "Tl": {"effective_coordination_number": 6.76, "oxygen_bond_angstrom": 2.855, "share_of_its_oxygens_on_Si": 0.88, "share_of_its_oxygens_on_Hf": 0.19}}, "Si_O_Si_bridges": 40, "oxygens_on_one_Si": 16, "O_O_bonds": 0}, "structure_from_the_learned_potentials": {"cell_angstrom": [10.5, 10.5, 30.0], "elements": "Si O O Si Si Si Si O O Si Si O Si O O O O O O Si O O Si O O O O Si O Si O Si O O O O O O Si O O O Si O Si O Si Si O Si O Si Si O O Si O O O O O O O Si O Si O O O O O O O O O O Hf O O O O O O Hf Hf O Hf Hf Hf Hf O Hf O O Hf Hf Hf O O O O O O Hf Hf O O O O O O O Hf O O Hf O O O O O Hf O Hf O O O O O O O Hf O Hf O Hf Hf O O O Hf O Hf Hf Ga O Tl O O Ga O O O Ga Ga Tl O O Ga O O Ga", "tags": "111001111100101010001101100110101000101010111000011100101001101101110101111211211211111112111211211121221121112122111221211122121221121121112211111111111111111111", "positions_angstrom": [[2.961, 0.405, 13.756], [3.15, 4.885, 12.908], [2.726, 7.352, 12.394], [3.596, 3.694, 6.836], [5.059, 10.08, 8.656], [9.128, 6.248, 13.431], [2.758, 7.213, 17.1], [3.871, 1.833, 17.434], [9.1, 6.538, 14.993], [1.205, 7.893, 12.816], [6.963, 6.134, 8.424], [6.933, 4.547, 8.714], [9.712, 9.477, 11.15], [4.485, 0.013, 5.446], [8.927, 4.634, 13.281], [4.47, 0.942, 7.96], [4.492, 9.826, 10.146], [0.477, 1.61, 8.103], [4.698, 9.013, 7.508], [1.615, 8.083, 7.295], [3.855, 4.339, 15.308], [10.151, 5.824, 9.556], [4.222, 6.594, 6.789], [0.307, 4.275, 11.611], [8.358, 3.728, 10.833], [10.227, 4.294, 7.445], [6.672, 10.283, 8.823], [3.152, 5.931, 11.661], [4.539, 9.898, 18.164], [5.058, 1.201, 6.443], [6.602, 7.071, 16.052], [3.952, 9.093, 6.045], [9.991, 0.029, 9.935], [4.401, 7.62, 5.508], [2.312, 8.982, 6.086], [0.42, 6.954, 7.223], [3.885, 1.724, 13.789], [8.428, 6.353, 7.721], [4.438, 3.795, 10.002], [5.656, 6.439, 7.532], [0.647, 8.847, 11.577], [4.059, 3.789, 8.384], [5.022, 9.834, 11.697], [3.679, 2.802, 11.051], [7.358, 3.328, 9.657], [4.502, 2.638, 5.992], [7.608, 0.792, 7.924], [0.862, 3.185, 7.92], [8.03, 2.126, 8.795], [7.358, 7.658, 11.184], [3.663, 7.678, 15.911], [0.803, 4.965, 10.284], [9.959, 5.845, 7.962], [2.048, 3.235, 6.82], [8.593, 8.486, 10.555], [10.395, 0.1, 8.357], [6.798, 6.883, 9.875], [1.39, 3.783, 9.347], [3.802, 5.15, 6.188], [4.372, 5.329, 10.658], [1.186, 8.648, 14.233], [8.996, 0.065, 7.495], [2.618, 5.657, 17.57], [4.51, 4.843, 13.88], [0.916, 9.347, 8.096], [9.38, 3.659, 12.084], [5.892, 3.002, 10.268], [6.15, 8.63, 11.844], [6.688, 1.162, 6.608], [1.986, 5.965, 10.553], [2.917, 7.122, 7.704], [7.934, 6.877, 12.472], [6.425, 1.27, 19.499], [0.248, 5.856, 19.26], [6.994, 9.676, 17.343], [6.851, 0.214, 24.554], [8.338, 0.382, 16.142], [5.581, 3.823, 13.236], [8.781, 5.99, 22.914], [9.164, 7.372, 20.734], [3.833, 10.027, 20.581], [10.045, 3.95, 22.173], [6.735, 8.703, 20.307], [7.05, 2.727, 18.181], [1.076, 9.679, 16.031], [1.455, 0.755, 13.268], [4.979, 0.24, 16.41], [4.835, 8.49, 19.693], [0.284, 2.302, 21.153], [5.378, 5.79, 23.424], [8.145, 9.23, 14.81], [5.781, 2.087, 21.398], [1.734, 10.36, 17.765], [3.691, 9.382, 23.382], [3.029, 0.687, 18.983], [10.376, 5.911, 21.596], [7.717, 7.568, 22.208], [1.532, 0.824, 20.391], [8.516, 1.262, 17.939], [3.926, 2.185, 20.41], [6.763, 4.792, 24.398], [1.489, 3.358, 17.258], [0.483, 7.491, 22.678], [5.611, 9.833, 23.364], [2.334, 6.296, 19.709], [5.881, 6.596, 18.933], [7.525, 2.657, 22.464], [6.304, 6.125, 21.648], [9.508, 9.654, 19.677], [10.327, 0.691, 15.431], [2.103, 2.454, 22.299], [1.14, 7.977, 20.177], [2.855, 0.525, 22.126], [6.176, 7.861, 23.534], [9.8, 2.216, 12.502], [7.614, 10.208, 19.15], [6.513, 3.664, 20.014], [6.496, 0.246, 21.747], [4.737, 4.077, 22.401], [6.422, 1.587, 16.492], [3.624, 6.522, 23.926], [3.06, 3.827, 21.375], [8.423, 4.256, 17.74], [10.181, 7.974, 18.651], [8.659, 9.248, 22.825], [10.003, 0.782, 22.269], [5.944, 0.63, 12.17], [9.016, 2.378, 24.503], [1.216, 7.759, 17.073], [1.952, 5.616, 21.891], [4.571, 1.268, 22.95], [0.012, 3.958, 18.433], [9.666, 9.181, 16.91], [8.293, 0.906, 23.384], [3.727, 7.352, 21.035], [10.339, 9.238, 21.577], [8.417, 4.033, 23.599], [1.441, 3.786, 20.004], [9.622, 2.716, 19.633], [3.86, 4.908, 19.761], [2.574, 7.649, 22.682], [1.57, 9.58, 22.43], [3.548, 3.822, 17.153], [6.988, 5.814, 17.508], [5.642, 5.235, 20.19], [0.097, 6.682, 12.845], [1.953, 1.066, 10.711], [5.098, 6.34, 13.83], [5.572, 9.578, 14.733], [8.418, 7.882, 16.014], [3.315, 7.695, 18.559], [8.609, 7.039, 17.799], [9.024, 10.128, 12.471], [4.939, 2.342, 12.426], [5.24, 7.732, 14.968], [1.236, 3.572, 14.405], [5.671, 4.192, 17.46], [3.01, 10.429, 15.333], [7.19, 10.251, 13.544], [3.682, 9.891, 12.611], [8.008, 1.212, 14.314], [9.979, 0.831, 13.606]]}, "structure_after_r2SCAN": {"cell_angstrom": [10.5, 10.5, 30.0], "elements": "Si O O Si Si Si Si O O Si Si O Si O O O O O O Si O O Si O O O O Si O Si O Si O O O O O O Si O O O Si O Si O Si Si O Si O Si Si O O Si O O O O O O O Si O Si O O O O O O O O O O Hf O O O O O O Hf Hf O Hf Hf Hf Hf O Hf O O Hf Hf Hf O O O O O O Hf Hf O O O O O O O Hf O O Hf O O O O O Hf O Hf O O O O O O O Hf O Hf O Hf Hf O O O Hf O Hf Hf Ga O Tl O O Ga O O O Ga Ga Tl O O Ga O O Ga", "tags": "111001111100101010001101100110101000101010111000011100101001101101110101111211211211111112111211211121221121112122111221211122121221121121112211111111111111111111", "positions_angstrom": [[3.009, 0.324, 13.694], [3.208, 4.796, 12.89], [2.778, 7.278, 12.387], [3.596, 3.694, 6.836], [5.059, 10.08, 8.656], [9.177, 6.148, 13.405], [2.844, 7.064, 16.95], [4.01, 1.69, 17.328], [9.134, 6.44, 14.963], [1.246, 7.812, 12.757], [6.963, 6.134, 8.424], [6.933, 4.547, 8.714], [9.766, 9.386, 11.105], [4.485, 0.013, 5.446], [8.983, 4.53, 13.277], [4.47, 0.942, 7.96], [4.517, 9.763, 10.134], [0.477, 1.61, 8.103], [4.698, 9.013, 7.508], [1.615, 8.083, 7.295], [4.01, 4.242, 15.273], [10.181, 5.83, 9.554], [4.222, 6.594, 6.789], [0.339, 4.245, 11.602], [8.388, 3.737, 10.811], [10.227, 4.294, 7.445], [6.672, 10.283, 8.823], [3.205, 5.864, 11.66], [4.666, 9.721, 18.026], [5.058, 1.201, 6.443], [6.646, 6.942, 15.96], [3.952, 9.093, 6.045], [10.001, -0.01, 9.926], [4.401, 7.62, 5.508], [2.312, 8.982, 6.086], [0.42, 6.954, 7.223], [3.919, 1.654, 13.72], [8.428, 6.353, 7.721], [4.459, 3.759, 9.99], [5.656, 6.439, 7.532], [0.706, 8.745, 11.491], [4.059, 3.789, 8.384], [5.078, 9.777, 11.674], [3.697, 2.746, 11.01], [7.374, 3.331, 9.655], [4.502, 2.638, 5.992], [7.608, 0.792, 7.924], [0.862, 3.185, 7.92], [8.03, 2.126, 8.795], [7.415, 7.593, 11.172], [3.715, 7.569, 15.75], [0.823, 4.962, 10.29], [9.959, 5.845, 7.962], [2.048, 3.235, 6.82], [8.653, 8.39, 10.507], [10.395, 0.1, 8.357], [6.788, 6.863, 9.871], [1.39, 3.783, 9.347], [3.802, 5.15, 6.188], [4.42, 5.284, 10.652], [1.232, 8.589, 14.151], [8.996, 0.065, 7.495], [2.677, 5.504, 17.394], [4.6, 4.748, 13.821], [0.916, 9.347, 8.096], [9.426, 3.59, 12.051], [5.912, 2.96, 10.244], [6.238, 8.6, 11.831], [6.688, 1.162, 6.608], [2.039, 5.92, 10.548], [2.917, 7.122, 7.704], [7.987, 6.772, 12.432], [6.544, 1.094, 19.381], [0.371, 5.669, 19.129], [7.152, 9.475, 17.258], [7.0, 0.016, 24.415], [8.452, 0.246, 16.074], [5.656, 3.733, 13.149], [8.93, 5.792, 22.775], [9.314, 7.175, 20.603], [3.969, 9.825, 20.441], [10.194, 3.752, 22.034], [6.852, 8.498, 20.183], [7.225, 2.561, 18.1], [1.158, 9.57, 15.964], [1.507, 0.683, 13.192], [5.069, 0.13, 16.311], [4.963, 8.288, 19.543], [0.427, 2.108, 21.025], [5.527, 5.592, 23.285], [8.223, 9.115, 14.727], [5.928, 1.906, 21.274], [1.857, 10.214, 17.676], [3.84, 9.184, 23.243], [3.179, 0.518, 18.876], [10.518, 5.714, 21.472], [7.866, 7.37, 22.069], [1.681, 0.645, 20.265], [8.656, 1.075, 17.877], [4.064, 1.994, 20.286], [6.912, 4.594, 24.259], [1.651, 3.162, 17.144], [0.632, 7.293, 22.539], [5.76, 9.635, 23.225], [2.452, 6.1, 19.56], [6.015, 6.399, 18.781], [7.674, 2.459, 22.326], [6.44, 5.939, 21.497], [9.631, 9.464, 19.58], [10.423, 0.598, 15.356], [2.252, 2.256, 22.16], [1.284, 7.782, 20.032], [3.004, 0.327, 21.988], [6.325, 7.663, 23.395], [9.83, 2.109, 12.351], [7.734, 10.028, 19.074], [6.67, 3.498, 19.905], [6.645, 0.048, 21.608], [4.886, 3.879, 22.262], [6.57, 1.409, 16.404], [3.773, 6.324, 23.787], [3.198, 3.638, 21.244], [8.583, 4.082, 17.605], [10.292, 7.789, 18.55], [8.808, 9.05, 22.686], [10.152, 0.584, 22.13], [5.985, 0.585, 12.112], [9.164, 2.18, 24.364], [1.316, 7.629, 16.966], [2.1, 5.418, 21.753], [4.72, 1.07, 22.812], [0.161, 3.769, 18.309], [9.769, 9.043, 16.821], [8.442, 0.708, 23.246], [3.871, 7.136, 20.877], [10.487, 9.041, 21.462], [8.566, 3.835, 23.46], [1.588, 3.614, 19.867], [9.757, 2.546, 19.517], [3.995, 4.679, 19.541], [2.723, 7.451, 22.543], [1.718, 9.382, 22.291], [3.719, 3.702, 17.13], [7.129, 5.634, 17.351], [5.768, 5.054, 20.043], [0.133, 6.608, 12.804], [1.966, 1.028, 10.701], [5.18, 6.249, 13.708], [5.659, 9.486, 14.614], [8.447, 7.8, 15.976], [3.458, 7.493, 18.402], [8.699, 6.884, 17.718], [9.088, 10.018, 12.426], [4.983, 2.264, 12.362], [5.325, 7.636, 14.858], [1.393, 3.4, 14.424], [5.835, 3.997, 17.354], [3.082, 10.329, 15.25], [7.257, 10.146, 13.491], [3.732, 9.81, 12.568], [8.111, 1.111, 14.228], [10.008, 0.777, 13.539]]}, "run_times": ["melt and quench of 2 cells with the learned potential PET-MAD, 64 runs (162 atoms): 3,101 to 7,456 s each on 4 vCPUs (AMD EPYC, Intel Xeon).", "r²SCAN relaxation, 126 runs (162 atoms): 112 to 1,014 s each on 16 vCPUs (AMD EPYC, Intel Xeon).", "HSE06 single point, 4 runs (162 atoms): 435 to 557 s each on 16 vCPUs (AMD EPYC)."]}